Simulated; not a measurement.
{"formula": "Sc5RuCu4", "space_group": "P4/mmm", "property": "Mössbauer parameters", "of": {"nucleus": "99Ru"}, "method": {"name": "r²SCAN", "program": "dft", "known_error": "In our tests its isomer shifts missed 11 measured ones by 0.06 mm/s on average, of a range of 1.9."}, "notes": ["The parameters are for atoms at rest. Velocities are for the γ ray of 89.4 keV. The coupling is eQVzz, for the excited level's tabulated quadrupole moment Q of +231 mb (Stone, IAEA, INDC(NDS)-0833, 2021).", "The isomer shift is against Ru metal, from the density at the nucleus by a straight line that is fitted to the measured shifts of 11 sites. Four of those are complex ions, which we calculated in salts of our own choice. We haven't compared this nucleus's calculated couplings with measured ones."], "values": {"sites": {"Ru": {"isomer_shift_mm_per_s": -0.04, "quadrupole_coupling_mm_per_s": 0.4, "Vzz_1e21_V_per_m2": 5.11, "asymmetry": 0, "Vzz_axis": "along c"}}}, "structure": {"cell": {"a": 3.229, "c": 16.137}, "sites": [["Sc", "1a", 0, 0, 0], ["Sc", "2g", 0, 0, 0.2009], ["Sc", "2g", 0, 0, 0.4045], ["Ru", "1d", 0.5, 0.5, 0.5], ["Cu", "2h", 0.5, 0.5, 0.0996], ["Cu", "2h", 0.5, 0.5, 0.3015]], "relaxed_in": "r²SCAN", "starting_structure": "a calculated one from the Alexandria database"}, "ground_state": {"method": "r²SCAN", "program": "dft", "energy_above_hull_meV_per_atom": 2, "magnetic_order": "none"}, "notes_on_the_results": {"notes": ["By Löwdin's projections, Ru's d orbitals hold 7.61 electrons, and dxy + dx²−y² − (dxz + dyz)/2 − dz² is −0.07, with z along the axis of Vzz. These counts move charge from anions to cations, so they compare only between sites with like neighbours, and to about 0.03 electron. A positive imbalance makes Vzz more positive, but uneven p orbitals, which aren't counted, often outweigh it."]}, "run_times": {"this_property": ["r²SCAN single point with electric field gradients, 2 runs (10 atoms): 13 s (1,176 k-points) and 21 s (2,352 k-points) on 16 vCPUs (AMD EPYC).", "r²SCAN single point (10 atoms, 512 k-points): 30 s on 4 vCPUs (AMD EPYC).", "Together these used 11 vCPU-minutes."]}}